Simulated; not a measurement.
{"formula": "HgCd4F10", "space_group": "R-3m", "property": "orbital make-up of the electronic states", "method": {"name": "r²SCAN, with Löwdin's projections of the states", "program": "our DFT code", "known_error": "In our tests on 61 crystals, our DFT code and VASP agreed within 0.05 eV on a centre and 1 point on a share nine times in ten, but another choice of orbitals often changes a share by 10 to 60% of itself, and typically moves a centre by 0.1 eV, or by 0.3 for an early metal's d and 0.7 for a metal's p."}, "notes": ["Our DFT code projects the states on free atoms' orbitals, made orthogonal by Löwdin's method, and our own script averages over energy, so counts and shares are approximate.", "A shell's centre is the mean energy of the middle 80% of its filled states, over all its element's atoms, and its marks are the means around their 10% and 90% points. Its count includes its share of the bonds, so a formally empty shell has one too.", "What a shell has below the lowest energy that is counted, as in the 2s bands of N, O and F, is left out, so its count can be short.", "In our tests against measurement (in arXiv:1505.05245 and arXiv:2007.11150), r²SCAN put the d states of Zn and Cd 1.6 to 3.2 eV too high.", "Energies are from the valence-band top, and states are counted down to −12 eV, or −17 for Hg 5d and Cd 4d. A shell may have gaps between its marks, so its centre is a mean and needn't be a level. Weight in a distant band can pull a mark far out, and the centre too.", "The shares of the highest filled and the lowest empty state are means over any states that are degenerate with them. Those within 0.3 eV can differ, since a flatter band nearby can outweigh that state.", "These states are calculated without spin–orbit coupling, which would split Hg 5d.", "The remaining notes are on the crystal's structure and ground state.", "The gap of a halide in r²SCAN is typically 25 to 35% too narrow, by our tests.", "With spin–orbit coupling a gap in r²SCAN is usually too narrow, so it needn't be nearer the real one than the gap without."], "caution": "Some of these results are doubtful; see the notes after them.", "structure": {"cell": {"a": 3.831, "c": 47.008}, "sites": [["Hg", "3a", 0, 0, 0], ["Cd", "6c", 0, 0, 0.1995], ["Cd", "6c", 0, 0, 0.4014], ["F", "6c", 0, 0, 0.0519], ["F", "6c", 0, 0, 0.1501], ["F", "6c", 0, 0, 0.2489], ["F", "6c", 0, 0, 0.3516], ["F", "6c", 0, 0, 0.4508]], "relaxed_in": "r²SCAN", "starting_structure": "a calculated one from the Alexandria database"}, "values": {"filled_shells": {"Hg 5d": {"electrons_per_atom": 9.9, "centre_eV": -3.23, "lower_mark_eV": -4.7, "upper_mark_eV": -0.6}, "Cd 4d": {"electrons_per_atom": 10.0, "centre_eV": -4.83, "lower_mark_eV": -5.5, "upper_mark_eV": -2.6}, "F 2p": {"electrons_per_atom": 5.8, "centre_eV": -1.93, "lower_mark_eV": -4.5, "upper_mark_eV": -0.5}}, "shares_within_0.3_eV_of_the_valence_band_top_percent": {"F 2p": 73, "Hg 5d": 24, "Cd 4d": 2}, "shares_within_0.3_eV_of_the_conduction_band_bottom_percent": {"F 2p": 12, "the rest": 88}, "shares_of_the_highest_filled_state_percent": {"F 2p": 62, "Hg 5d": 38, "the rest": 1}, "shares_of_the_lowest_empty_state_percent": {"F 2p": 8, "the rest": 92}}, "ground_state": {"method": "r²SCAN", "program": "our DFT code", "energy_above_hull_meV_per_atom": 2, "magnetic_order": "none"}, "notes_on_the_results": {"notes": ["The rest of the states lies in shells that aren't named, such as most elements' outer s, or in no orbital, as between the atoms. At the conduction-band bottom it is so large that the named shells are a poor description. Most metals' empty p shells aren't projected on, so their neighbours' counts and shares take in part of that weight."]}, "run_times": {"this_property": ["Our DFT code, r²SCAN single point with density of states (15 atoms, 8×8×8 k-mesh, 17×17×17 k-mesh for the density of states): 74 s on 16 vCPUs (Intel Xeon)."]}}